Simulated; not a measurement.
{"formula": "BaBi2B4O10", "space_group": "P2_1/c", "property": "point defect", "of": {"defect": "Pr on Bi's site", "site": ["Bi", "4e", 0.4834, 0.178, 0.6169]}, "method": {"name": "HSE06 supercell at one k-point, with the atoms held where r²SCAN left them after a search in PBEsol, and corrected for its size, with the 4f electrons of Pr held in the core, as many as Pr³⁺ has", "program": "VASP 6.6.1, with our DFT code for the band gap and the permittivities, and pydefect 0.10.1 for the correction", "known_error": "This sort of defect wasn't checked systematically, but donors' levels deeper than 0.1 eV were 0.3 eV from measured ones on average, and anion vacancies' 0.5 eV; any level at which the 4f shell of Pr gains or loses an electron is missing, and so is any charge that needs one; it binds localised holes less deeply than our study in r²SCAN, by up to 2 eV in the widest gaps."}, "notes": ["An electron that might trap itself beside it wasn't sought.", "The remaining notes are on the crystal's structure and ground state.", "With spin–orbit coupling a gap in r²SCAN is usually too narrow, so it needn't be nearer the real one than the gap without."], "caution": "Some of these results are doubtful; see the notes after them.", "structure": {"cell": {"a": 10.173, "b": 6.392, "c": 12.491, "beta": 102.99}, "sites": [["Ba", "4e", 0.1276, 0.0936, 0.3765], ["Bi", "4e", 0.273, 0.6493, 0.6283], ["Bi", "4e", 0.4834, 0.178, 0.6169], ["B", "4e", 0.0063, 0.1094, 0.1048], ["B", "4e", 0.1971, 0.1292, 0.659], ["B", "4e", 0.2166, 0.5842, 0.3276], ["B", "4e", 0.3879, 0.2049, 0.8297], ["O", "4e", 0.0556, 0.5818, 0.6374], ["O", "4e", 0.0889, 0.2353, 0.5766], ["O", "4e", 0.1264, 0.6641, 0.3996], ["O", "4e", 0.1323, 0.0083, 0.73], ["O", "4e", 0.2733, 0.5024, 0.0966], ["O", "4e", 0.2874, 0.7272, 0.7982], ["O", "4e", 0.2889, 0.2124, 0.2257], ["O", "4e", 0.313, 0.0653, 0.8885], ["O", "4e", 0.4385, 0.124, 0.4054], ["O", "4e", 0.4959, 0.0965, 0.7901]], "relaxed_in": "r²SCAN", "starting_structure": "a calculated one from the Materials Project"}, "values": {"stable_charges": null, "transition_levels": null}, "ground_state": {"method": "r²SCAN", "program": "our DFT code", "energy_above_hull_meV_per_atom": 0, "magnetic_order": "none"}, "notes_on_the_results": {"notes": ["Charges from +2 to −2 were calculated, in a supercell of 136 atoms whose images lie 12.0 Å apart. There, at one mean-value k-point, away from Γ, VASP relaxed 18 defect structures with PBEsol, and then, with r²SCAN, the best at each charge that the defect held. A relaxation stops, often at its first step in the second functional, once it is predicted to gain under 4 meV more in the first or 8 meV in the second, and that gain is counted. One that runs out of steps may have up to 50 meV left. The size correction (after Kumagai and Oba) uses a static permittivity of 11.1 to 16.0 by axis. Of two sites it is on the one that is lowest at a charge of 0, by 0.07 eV in PBEsol. Its other charges were started only there, and on another site its levels may differ.", "VASP then ran HSE06 on three of the defect's structures and on the perfect cell, with the atoms held. Those are the states that were stable in r²SCAN or might become so, and the hybrid hasn't tested any other charge. The valence-band top is the perfect cell's highest level, moved by r²SCAN's step from its k-point to the true top, and the gap of 4.7 eV is HSE06's by our DFT code. These values leave out spin–orbit coupling, which narrows the ground state's gap by 0.41 eV.", "Its levels in HSE06 aren't settled, since the study in r²SCAN, with self-interaction taken out, traps a hole on it, and the hybrid binds it less than that study does, and by under 0.6 eV if at all, on a structure from that study.", "Counting from the valence-band top, the study from r²SCAN's energies, in the same gap, has (+1/0) at 0.82 eV; (0/−2) unsettled at 4.09 eV. That study's energy at a charge of +1 isn't plain r²SCAN's, whose self-interaction tends to spread a carrier. The trapped hole's energy is taken from its orbital, as calculated in the same structure without that carrier. Not all of that study's levels are settled.", "These further numbers aren't settled. By HSE06's own states, at +1, 0 and −2, (+1/0) lies 0.31 eV above the valence-band top, and (0/−2) lies 0.68 eV below the conduction-band bottom.", "The remaining notes are on the crystal's structure and ground state.", "The ground state's band edges weren't searched for again with spin–orbit coupling, so its gap with that may be too wide.", "Without spin–orbit coupling, a wide gap in r²SCAN of an oxide of Bi is typically within about 10% of the measured edge of absorption."]}, "run_times": {"this_property": ["Our DFT code, r²SCAN single point (68 atoms, 18 k-points): 20 s on 16 vCPUs (AMD EPYC).", "Our DFT code, HSE06 single point with band energies (68 atoms, 12 k-points, bands at 2 k-points): 6.1 min on 32 vCPUs (AMD EPYC).", "Our DFT code, r²SCAN single point with band energies (68 atoms, 30 k-points, bands at 4 k-points): 18 s on 16 vCPUs (AMD EPYC).", "Our DFT code, r²SCAN DFPT Γ-point phonons, permittivity and Born charges with their ground state (68 atoms, 18 k-points, further k-points of its own for the field's response): 7.0 min on 16 vCPUs (AMD EPYC).", "pydefect, finite-size charge corrections, 30 runs: 2 to 15 s each on 4 vCPUs, summing to 2.5 min.", "Its runs, timed or not, include those on the perfect crystal, and the semilocal search for the defect's structures."]}}